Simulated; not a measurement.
{"subject": "Segregation of Ta in place of Ti to the coincidence interface of C54 TiSi2(001) with Si-terminated 3C-SiC(111)", "series": ["Guests in place of Ti at the coincidence interface of C54 TiSi2(001) with Si-terminated 3C-SiC(111), in which the guest changes", "Ta in place of Ti at the interfaces of TiSi2 (C54), in which the other material or the faces that meet changes"], "method": "Plane-wave PAW r²SCAN, at a cutoff of 390 eV, with no spin–orbit coupling, zero-point energy or entropy. The periodic cell has 119 sites and one guest for every 0.59 nm² of the interface, 8.2 Å from its images. Its size is fixed, and its second interface, whose atoms are held, is 14.9 Å away across the TiSi2. The learned potential PET-MAD proposed forms at the interface from 38 starts. r²SCAN relaxed 6 of those forms, mostly the likeliest to be lowest. The perfect crystal, in a cell of 96 sites, was searched likewise. Throughout, the perfect crystal included, the guest replaces one Ti atom. It may prefer another sort of site, which isn't compared here. A guest beside a vacancy wasn't tried, and a large one may lie lower there. Nor was it tried on the sites of the SiC or inside that, where it may lie lower. Relaxations ran to 0.015 eV/Å, looser than the program's default, on 6 k-points with a Gaussian smearing of 0.25 eV. Each energy is a single point on 39 k-points, at a smearing of 0.15 eV, with a search for lower electronic states, extrapolated to no smearing. In those the program solves a few k-points and interpolates to the rest, which isn't its default, and the search's trials take a coarser mesh. The other cells' meshes are about as dense. The other methods are such single points on r²SCAN's lowest structures, scaled to their own volume of TiSi2: PBEsol (390 eV, lengths × 0.996) and RPBE (390 eV, lengths × 1.0114). Neighbours are an element's atoms up to 1.25 times as far as its nearest. A segregation energy is a form's energy less that of the guest's lowest form in the perfect crystal, so a negative one means that the interface binds it. Whether the guest would dissolve or precipitate isn't tested.", "known_errors": "In our tests on 6 cases at interfaces, twice the area moved the lowest segregation energy by 0.04 eV on average (8% of the mean size, and at most 0.11 eV), and the change in the work of separation by 0.07 eV on average (8% of the mean size, and at most 0.18 eV). Harder searches on other potentials found a form over 0.05 eV lower, in the bulk or at the interface, in none of 20 random cases, and on the faces in 4 of 20. None of those tests had a compound wire or SiO2. ", "lab_check": "Too few measurements could be compared to pass or fail our segregation energies at interfaces. Against the only one, a loosely measured enthalpy at Al's interface with Al₂O₃, r²SCAN bound the guest too weakly, by 57% of the measured size.", "clean_interface": {"method": "r²SCAN", "surface_cells_of_wire_and_partner": [3, 7], "angle_between_their_shortest_lattice_vectors_deg": 10.7, "wire_strain_percent": 0, "partner_principal_strains_percent": [1.6, 1.0], "wire_thickness_A": 14.9, "partner_thickness_A": 10.3, "wire_atoms_in_a_full_layer": 9, "wire_atoms_added_at_the_interface": 0, "wires_outer_layers": [{"atoms": 9, "spacing_from_the_partners_first_layer_A": 2.26}], "pairs_across_the_interface": {"Si-C": {"shortest_A": 3.11}, "Si-Si": {"shortest_A": 2.36, "within_2.66_A": {"pairs_per_nm2": 10.2, "mean_A": 2.51}}, "Ti-C": {"shortest_A": 2.49, "within_2.83_A": {"pairs_per_nm2": 3.4, "mean_A": 2.57}}, "Ti-Si": {"shortest_A": 2.61, "within_3.25_A": {"pairs_per_nm2": 15.3, "mean_A": 2.81}}}, "work_of_separation_J_m2": 2.83, "parted_face": "The faces keep the interface's own arrangement or number of atoms, so they aren't both perfect.", "work_of_adhesion_against_a_perfect_face_J_m2": 2.8, "work_of_parting_one_layer_within_the_wire_J_m2": 2.85, "found_by": "learned potentials' searches over translations and the number of the wire's formula units, with the lowest forms relaxed in r²SCAN. The orientation and termination were chosen, and the interface was kept sharp.", "antisites": "The clean interface already has Ti on a site of the crystal's Si (0.8 Å from the plane) and Si on a site of the crystal's Ti (1.4 Å from the plane). Sites here are named by their atoms in the clean cell. So a guest or vacancy in such an atom's place is really on the other sublattice, and its binding includes that antisite's removal, while the other element in its place restores the crystal's order."}, "in_the_perfect_crystal": [{"form": "in place of Ti", "r²SCAN": {"site_without_the_guest": {"neighbours": "10 Si at a mean 2.67 Å and 4 Ti at a mean 3.19 Å", "Voronoi_volume_A3": 14.0}, "guest_to_neighbours_A": {"Si": [2.58, 2.58, 2.58, 2.58, 2.76, 2.76, 2.76, 2.76, 2.79, 2.8], "Ti": [3.18, 3.18, 3.19, 3.19]}, "guest_Voronoi_volume_A3": 14.4, "largest_move_of_the_host_A": 0.04, "guest_Bader_charge_e": 0.88}}], "at_the_interface": [{"form": "in place of Ti, 3.2 Å from the plane (the roomiest site)", "such_places_per_nm2": 1.7, "r²SCAN": {"site_without_the_guest": {"neighbours": "11 Si at a mean 2.72 Å and 3 Ti at a mean 3.22 Å", "Voronoi_volume_A3": 14.5}, "guest_to_neighbours_A": {"Si": [2.62, 2.64, 2.66, 2.68, 2.72, 2.75, 2.76, 2.8, 2.81, 2.82, 2.87], "Ti": [3.15, 3.23, 3.26]}, "guest_Voronoi_volume_A3": 14.8, "largest_move_of_the_host_A": 0.07, "guest_Bader_charge_e": 0.97, "segregation_energy_eV": 0.15}}, {"form": "in place of Ti, 3.4 Å from the plane", "such_places_per_nm2": 1.7, "r²SCAN": {"site_without_the_guest": {"neighbours": "9 Si at a mean 2.66 Å and 4 Ti at a mean 3.15 Å", "Voronoi_volume_A3": 14.3}, "guest_to_neighbours_A": {"Si": [2.54, 2.54, 2.55, 2.68, 2.7, 2.71, 2.71, 2.8, 2.86], "Ti": [2.88, 3.1, 3.17, 3.39]}, "guest_Voronoi_volume_A3": 14.6, "largest_move_of_the_host_A": 0.1, "guest_Bader_charge_e": 0.77, "segregation_energy_eV": 0.23}}, {"form": "in place of Ti, 3.3 Å from the plane (the tightest site)", "such_places_per_nm2": 1.7, "r²SCAN": {"site_without_the_guest": {"neighbours": "10 Si at a mean 2.66 Å and 4 Ti at a mean 3.19 Å", "Voronoi_volume_A3": 13.9}, "guest_to_neighbours_A": {"Si": [2.56, 2.57, 2.58, 2.59, 2.67, 2.71, 2.74, 2.77, 2.81, 2.81], "Ti": [3.13, 3.17, 3.21, 3.24]}, "guest_Voronoi_volume_A3": 14.2, "largest_move_of_the_host_A": 0.07, "guest_Bader_charge_e": 0.87, "segregation_energy_eV": 0.24}}, {"form": "in place of Ti, 1.2 Å from the plane", "such_places_per_nm2": 1.7, "r²SCAN": {"site_without_the_guest": {"neighbours": "9 Si at a mean 2.66 Å, 3 Ti at a mean 3.15 Å and 3 C at a mean 3.53 Å", "Voronoi_volume_A3": 14.4}, "guest_to_neighbours_A": {"Si": [2.54, 2.57, 2.58, 2.63, 2.65, 2.69, 2.71, 2.71, 2.9, 3.16], "Ti": [3.16, 3.17, 3.17], "C": [3.45, 3.56, 3.66]}, "guest_Voronoi_volume_A3": 14.5, "largest_move_of_the_host_A": 0.07, "guest_Bader_charge_e": 0.78, "segregation_energy_eV": 0.34}}, {"form": "in place of Ti, 0.8 Å from the plane", "such_places_per_nm2": 1.7, "r²SCAN": {"site_without_the_guest": {"neighbours": "1 C at a mean 2.49 Å, 9 Si at a mean 2.70 Å and 3 Ti at a mean 3.08 Å", "Voronoi_volume_A3": 14.5}, "guest_to_neighbours_A": {"C": [2.52], "Si": [2.59, 2.63, 2.64, 2.66, 2.69, 2.74, 2.75, 2.88, 2.91], "Ti": [2.86, 3.16, 3.24]}, "guest_Voronoi_volume_A3": 14.8, "largest_move_of_the_host_A": 0.07, "guest_Bader_charge_e": 0.86, "segregation_energy_eV": 0.54}}, {"form": "in place of Ti, 1.0 Å from the plane", "such_places_per_nm2": 1.7, "r²SCAN": {"site_without_the_guest": {"neighbours": "10 Si at a mean 2.69 Å, 1 C at a mean 2.65 Å and 3 Ti at a mean 3.31 Å", "Voronoi_volume_A3": 14.4}, "guest_to_neighbours_A": {"Si": [2.6, 2.61, 2.63, 2.65, 2.67, 2.68, 2.69, 2.75, 2.79, 3.1], "C": [2.77], "Ti": [3.21, 3.21, 3.35]}, "guest_Voronoi_volume_A3": 14.7, "largest_move_of_the_host_A": 0.08, "guest_Bader_charge_e": 0.9, "segregation_energy_eV": 0.59}}], "lowest_form": {"segregation_energy_eV": {"r²SCAN": 0.15, "PBEsol": 0.14, "RPBE": 0.14}, "agreement": "The methods agree on the sign. In r²SCAN, PBEsol and RPBE the guest prefers the bulk. They span 0.01 eV, or 7% of the largest."}, "cohesion": {"method": "The cell is parted between its two materials by 13 Å of vacuum, with a dipole correction, and relaxed. The change in the work of separation is the guest's energy on the faces less that in its lowest form at the interface (Rice and Wang's measure), so a positive one strengthens it and a negative one embrittles it. This is ideal brittle parting, with no plasticity, and it matters only as far as the guest gathers there. r²SCAN relaxed 4 of the potential's forms on the faces. The two materials stay joined at the cell's second interface.", "lab_check": "This sort missed its lab check, of the sign of a guest's effect on adhesion. With the guest in the lowest form that counted on either face, r²SCAN (in some cases r²SCAN+rVV10) had the right sign in 12 of 13 cases where it lowers a measured adhesion, and in 6 of 11 where it raises one (3 of 11 before we found values on oxides' faces unsound, and stopped counting them). With the guest kept on the wire's face those were 9 of 13 and 9 of 11. Most of the measurements are loose, and a bare face can be far more reactive than a real one.", "doubts": ["Some of these results are doubtful; see the notes after them."], "with_the_guest_on_the_face_of_the_wire": {"form": "in place of Ti, 2.5 Å beneath the outermost plane of the face of TiSi2", "r²SCAN": {"site_without_the_guest": {"neighbours": "11 Si at a mean 2.70 Å and 3 Ti at a mean 3.26 Å", "Voronoi_volume_A3": 14.3}, "guest_to_neighbours_A": {"Si": [2.6, 2.62, 2.65, 2.69, 2.7, 2.74, 2.75, 2.76, 2.79, 2.81, 2.86], "Ti": [3.25, 3.25, 3.26]}, "guest_Voronoi_volume_A3": 14.6, "largest_move_of_the_host_A": 0.07, "guest_Bader_charge_e": 0.95, "change_in_work_function_eV": 0.0, "segregation_energy_eV": 0.17}, "change_in_work_of_separation_eV_per_guest": {"r²SCAN": 0.01, "PBEsol": 0.01, "RPBE": 0.0}, "at_this_coverage": {"r²SCAN": {"J_m2": 0.0, "percent_of_the_clean_work": 0.1}}, "agreement": "In r²SCAN, PBEsol and RPBE the value is within 0.05 eV of zero."}, "with_the_guest_on_the_face_of_the_other_material": "No form there counted, so there's no value, though that parting may be the easier one.", "notes_on_the_results": {"doubts": ["In r²SCAN, PBEsol and RPBE, on the faces, the cell without the guest is magnetic, and the guest can change its moments."]}}, "structure": {"about": "The lowest form at the interface, relaxed in r²SCAN, in Å, from the guest outwards. The interface is normal to z.", "cell": [[7.115, 4.132, 0.0], [-7.158, 4.132, 0.0], [-0.29, -1.287, 25.18]], "atoms": "Ta 0.00 0.00 0.00; Si 0.27 -1.54 2.11; Si 1.25 -0.65 -2.23; Si -1.23 0.64 -2.28; Si 0.63 1.65 2.02; Si -2.06 0.24 1.77; Si -2.27 1.52 -0.27; Si -0.05 2.76 -0.05; Si 0.10 -2.80 -0.09; Si 2.40 -1.45 -0.16; Si 2.42 1.45 -0.02; Si -2.49 -1.42 0.02; Ti 2.46 -0.14 1.97; Ti -1.19 -2.06 -2.18; Ti 1.20 2.08 -2.21; Si 2.25 -2.85 1.96; Si -3.50 -0.66 -2.26; Si 3.51 0.68 -2.24; Si -1.16 3.46 -2.27; Si 0.58 -0.99 4.37; Si -1.12 -0.69 -4.37; Si 1.18 0.69 -4.36; Si -0.41 1.95 4.26; Ti -0.04 -4.18 2.20; Ti -3.57 2.08 -2.30; Ti -4.73 0.00 -0.17; Ti 4.80 0.00 -0.13; Ti -4.18 -1.18 2.36; Si -2.43 -0.40 4.29; Ti 1.22 -2.05 -4.37; Ti -1.19 2.07 -4.39; C 0.90 0.77 5.01; Si 2.59 1.26 4.32; Si 4.77 -1.38 2.00; C -1.12 -1.56 5.00; Si 4.80 1.18 2.10; C -2.13 1.38 4.89; Si -1.49 -3.30 4.37; Si 1.21 3.46 -4.37; Si -3.59 0.67 -4.39; Si 3.64 -0.64 -4.39; C 1.97 -2.15 4.98; Si 3.66 -1.52 4.29; Ti 3.58 2.06 -4.39; C -0.11 3.76 4.85; Si -5.96 0.68 -2.27; C 3.99 0.19 5.03; C -4.17 -1.02 4.84; Si 0.03 1.37 -6.49; Si -0.02 -1.38 -6.50; Ti -2.36 0.01 -6.49; Ti 2.40 -0.03 -6.50; Si 0.91 0.79 6.87; Si -5.49 0.26 4.29; Si -1.12 -1.57 6.87; Si -2.14 1.38 6.81; Si 5.92 0.68 -4.36; Si 2.36 2.78 -6.49; Si 1.96 -2.16 6.85; Si -2.42 2.76 -6.55; C -0.79 0.20 7.48; Ti -0.01 4.17 -6.49; Si -0.12 3.75 6.80; C 2.27 -0.39 7.48; Si 3.97 0.19 6.88; C 0.25 -2.76 7.45; C 1.25 2.57 7.43; Si -4.17 -0.99 6.79; Si -4.69 1.39 -6.50; Si 4.81 1.38 -6.54; C -2.82 -2.16 7.46; C -3.84 0.77 7.43; Ti 0.10 -0.02 -8.67; Si -0.06 2.72 -8.52; Si 2.43 1.43 -8.52; Si -2.40 -1.38 -8.61; Si -2.33 1.40 -8.63; Si 0.07 -2.65 -8.65; Si 2.38 -1.48 -8.67; C 5.35 -0.99 7.44; Si -0.78 0.20 9.36; Si 2.26 -0.39 9.36; Si 0.26 -2.76 9.34; Si 1.24 2.57 9.34; Ti -4.82 0.03 -8.67; Si -2.82 -2.15 9.34; Ti 4.77 0.01 -8.79; C 0.57 -1.00 9.98; Si -3.85 0.78 9.33; C -0.46 1.99 9.95; C -2.48 -0.39 9.96; C 2.61 1.39 9.96; C -1.45 -3.34 9.95; C 3.63 -1.58 9.94; Si 5.34 -0.99 9.33; Si -1.12 0.53 -10.77; Ti 1.19 2.07 -10.62; Si 1.82 -0.39 -10.75; Ti -1.21 -1.99 -10.83; Si -1.23 2.96 -10.83; Si -3.57 -0.51 -10.76; C -5.54 0.19 9.98; Si 3.62 1.22 -10.87; Ti -3.51 1.99 -10.92; Si 0.57 -0.97 11.89; Si -0.44 1.96 11.85; Si -2.48 -0.39 11.85; Si 2.59 1.37 11.85; Si -1.45 -3.34 11.81; C 0.90 0.80 12.38; Si 3.65 -1.57 11.83; Si -6.50 0.42 -10.76; C -1.15 -1.56 12.53; C -2.18 1.42 12.45; C 1.95 -2.20 12.53; C 3.97 0.16 12.45; Si -5.55 0.18 11.89; C -4.14 -0.99 12.52; C -0.08 -4.50 12.53"}, "run_times": ["relaxations with the learned potential PET-MAD, which propose the guest's sites, 3 runs (96 to 119 atoms): 50 to 166 s each on 16 vCPUs (AMD EPYC, Intel Xeon).", "r²SCAN relaxation, 19 runs (96 to 119 atoms): 55 to 846 s each on 8 vCPUs (AMD EPYC, AMD EPYC 9755, Intel Xeon).", "r²SCAN single point, with a search for lower electronic states, in the DFT code, 9 runs (96 to 119 atoms): 406 to 645 s each on 8 vCPUs (AMD EPYC, AMD EPYC 9755, Intel Xeon 6975P-C).", "PBEsol stresses of the perfect crystal, for its lattice, in the DFT code (6 atoms): 76 s on 16 vCPUs (AMD EPYC).", "PBEsol single point, with a search for lower electronic states, in the DFT code, 4 runs (96 to 119 atoms): 168 to 272 s each on 8 vCPUs (AMD EPYC, AMD EPYC 9755).", "RPBE stresses of the perfect crystal, for its lattice, in the DFT code (6 atoms): 59 s on 16 vCPUs (AMD EPYC).", "RPBE single point, with a search for lower electronic states, in the DFT code, 4 runs (96 to 119 atoms): 181 to 248 s each on 8 vCPUs (AMD EPYC, AMD EPYC 9755).", "r²SCAN single point, with a search for lower electronic states, in the DFT code, 2 runs (119 atoms): 45 to 60 s each on one H200.", "r²SCAN single point, with a search for lower electronic states, in the DFT code, 4 runs (119 atoms): 474 to 1,604 s each on 16 vCPUs (AMD EPYC, AMD EPYC 9755, Intel Xeon 6975P-C).", "PBEsol single point, with a search for lower electronic states, in the DFT code (119 atoms): 33 s on one H100.", "PBEsol single point, with a search for lower electronic states, in the DFT code (119 atoms): 30 s on one H200.", "RPBE single point, with a search for lower electronic states, in the DFT code (119 atoms): 41 s on one H100.", "RPBE single point, with a search for lower electronic states, in the DFT code (119 atoms): 33 s on one H200."]}